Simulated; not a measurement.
{"material": "amorphous Si₈₁Al₁₉ oxynitride with 48% N", "nominal_atomic_percent": {"Al": 7.49, "N": 29.07, "O": 31.5, "Si": 31.94}, "how_its_cells_were_made": "The learned potential PET-MAD-S 1.6 cooled 6 melts of about 102 atoms (starting temperature 3600 to 4200 K) at 80 to 91 K/ps, with its pressure corrected to DFT's, to 45% of their starting temperature, and then to 300 K in a few ps. VASP, in r²SCAN+rVV10 without spin, then relaxed each glass's atoms and volume at 0 K. Springs kept the hot anions from pairing. So fast a quench leaves more disorder than a real glass has, and the composition may really crystallise or unmix.", "cell": "Number 3 of 6. One cell's values scatter about the glass's.", "atoms_in_the_cell": {"Al": 8, "N": 30, "O": 33, "Si": 33}, "structure": {"method": "A learned potential's quench, last relaxed in r²SCAN+rVV10 by our DFT code.", "cubic_cell_side_angstrom": 10.543, "positions_angstrom": {"Al": [[0.41, 8.58, 2.88], [7.52, 3.57, 6.78], [9.19, 5.76, 7.9], [10.08, 4.89, 5.11], [2.99, 10.35, 7.08], [1.98, 6.13, 1.48], [6.83, 0.88, 0.31], [7.47, 0.72, 5.66]], "N": [[3.58, 2.07, 1.63], [9.05, 5.73, 9.76], [1.34, 5.31, 5.4], [6.96, 1.83, 7.1], [4.13, 10.03, 2.41], [6.38, 7.47, 5.1], [6.82, 8.8, 2.83], [2.88, 10.42, 10.49], [6.88, 4.68, 0.56], [6.55, 4.67, 5.67], [4.4, 7.94, 3.85], [5.57, 2.27, 9.8], [0.33, 6.45, 7.67], [9.35, 4.18, 6.74], [2.22, 2.82, 4.17], [0.98, 2.72, 1.68], [2.51, 4.83, 2.69], [1.43, 5.22, 10.49], [2.89, 0.55, 5.42], [2.86, 7.81, 1.21], [0.23, 0.95, 10.3], [9.38, 1.72, 2.26], [6.64, 0.97, 2.17], [9.73, 4.61, 1.56], [4.48, 0.85, 7.35], [8.64, 10.03, 6.51], [5.64, 10.4, 4.84], [2.66, 2.59, 9.66], [8.13, 2.22, 10.32], [4.28, 8.22, 9.22]], "O": [[5.38, 6.5, 7.39], [9.63, 1.71, 7.98], [1.58, 8.36, 9.25], [1.76, 0.35, 8.13], [9.5, 8.45, 8.59], [5.99, 9.93, 10.5], [8.3, 6.79, 1.64], [2.45, 4.66, 7.91], [7.17, 4.14, 8.45], [1.46, 0.21, 2.12], [4.37, 4.3, 0.64], [7.96, 6.57, 7.04], [9.76, 8.71, 4.36], [1.09, 2.55, 6.54], [5.65, 3.91, 3.05], [9.22, 5.99, 4.0], [9.56, 9.3, 2.02], [10.11, 3.53, 4.04], [0.27, 3.68, 8.98], [3.99, 4.85, 4.97], [8.34, 10.5, 9.34], [6.76, 8.92, 8.19], [7.67, 2.19, 4.55], [1.93, 8.64, 3.62], [6.73, 7.31, 10.2], [5.67, 6.29, 2.25], [2.78, 7.03, 7.12], [8.26, 0.03, 3.99], [4.26, 8.84, 6.61], [0.67, 8.99, 6.69], [0.38, 6.9, 2.18], [0.29, 0.56, 5.07], [4.97, 2.46, 5.05]], "Si": [[9.5, 6.05, 2.44], [8.47, 9.17, 3.21], [5.76, 10.26, 2.95], [10.37, 3.01, 7.42], [10.12, 9.76, 5.71], [10.14, 3.25, 2.49], [4.06, 2.76, 0.12], [9.28, 1.29, 9.5], [0.45, 8.07, 8.08], [1.89, 4.08, 9.3], [7.72, 6.17, 0.22], [2.88, 8.67, 10.23], [1.72, 5.82, 6.96], [5.35, 4.0, 4.68], [7.07, 3.46, 9.89], [0.28, 1.19, 1.46], [5.14, 8.71, 5.21], [2.41, 3.11, 2.47], [5.95, 7.4, 3.39], [1.85, 0.96, 9.59], [8.31, 9.43, 8.06], [10.3, 4.91, 10.49], [3.27, 8.55, 2.75], [2.48, 4.56, 4.4], [5.68, 1.64, 8.11], [5.96, 8.61, 9.6], [3.06, 0.45, 1.56], [7.97, 1.45, 3.14], [1.59, 1.62, 5.23], [4.19, 7.51, 7.68], [6.59, 6.26, 6.28], [5.6, 4.77, 1.68], [4.5, 1.05, 5.59]]}}, "density": {"method": "The volume that VASP's r²SCAN+rVV10 gave after the learned potential's quench.", "known_error": "It was 4% from the measured density (root mean square) in 45 oxide glasses and dense films.", "g_per_cm3": 2.96}, "thermal_conductivity": {"method": "Calculated by the harmonic theory of Allen and Feldman, in r²SCAN+rVV10 without spin, by our plane-wave PAW DFT code. That relaxed the cell's atoms again at its volume, to 0.003 eV/Å, and found its force constants by perturbation theory, at 500 eV and Γ. They were interpolated to 4×4×4 wavevectors, with the long-ranged forces of the Born charges. A mode's diffusivity sums its couplings to the others by the heat flux, and we gave that sum's delta function a Gaussian's standard deviation of 1.6 meV, which is four spacings of the lower half of the modes. The modes have Bose–Einstein statistics, and the structure is frozen at every temperature. Anharmonicity, the long free paths of sound waves, any electrons' heat and a film's interfaces are left out.", "known_error": "It usually reads low, and it failed its check on films. For about 55 bulk oxide glasses at room temperature, it gave a median 0.8 of the measured value, and 0.65 to 1.1 for eight in ten. About a quarter of those were measured as diffusivities, which we multiplied by our own heat capacities. For 19 oxide and nitride films the median was 0.8 too, but that range was 0.5 to 1.6, and it predicted the changes between one laboratory's films no better than assuming none. In–Zn and In–Ga–Zn oxides read 0.45 to 0.75, and no oxide of Hf or Zr could be checked. Other temperatures are nearly unchecked, and the cold values can be much lower still, as Si₃N₄'s was at 100 K.", "cautions": ["Some of these results are doubtful; see the notes after them."], "at_300_k_w_per_m_k": 1.22, "along_x_y_and_z_at_300_k_w_per_m_k": [1.26, 1.14, 1.26], "by_temperature_w_per_m_k": {"100 K": 0.479, "150 K": 0.751, "200 K": 0.955, "250 K": 1.11, "300 K": 1.22, "400 K": 1.37, "500 K": 1.47, "600 K": 1.53}, "notes_on_the_results": {"cautions": ["In this cell, halving or doubling the Gaussian changes the value at 100 K by 12%."]}}, "dielectric_response": {"method": "Perturbation theory in r²SCAN+rVV10 by our DFT code, on a shifted 2×2×2 mesh, with the ions' part from the harmonic modes at Γ. One soft mode can dominate that part in a cell.", "known_error": "These weren't themselves checked against measurements. In 356 oxide cells both constants were a median 2% above those of a method in VASP, whose static constant erred by about 25% against measured oxides. That one was 1.6 to 1.8 times too high for five of nine films with much La or Zr, and only 0.4 to 0.6 of the four highest measured constants, those of Nb₂O₅, SrTa₂O₆, LaLuO₃ and a bismuth borate.", "electronic_dielectric_constant": 3.29, "static_dielectric_constant": 7.43, "mean_born_charges_e": {"Al": 2.86, "N": -2.22, "O": -1.91, "Si": 3.23}}, "run_times": ["r²SCAN+rVV10 relaxation, perturbation theory with a field and Allen–Feldman sums in our DFT code (104 atoms): 258 s on 16 vCPUs (AMD EPYC)."]}